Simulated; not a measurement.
{"formula": "HgGeSe", "space_group": "Pmn2_1", "property": "spin–orbit splittings at the band edges", "method": {"name": "r²SCAN with spin–orbit coupling", "program": "dft", "known_error": "In our tests on 11 semiconductors with no atom heavier than tellurium, r²SCAN's split-off energies were typically 5% under the measured ones (in Carrier and Wei, arXiv:cond-mat/0403409), while its gaps are usually too narrow, and its spin splittings have had only one test against measurement (Sakano et al., arXiv:1205.3005)."}, "notes": ["The bands, and so the gap, were made self-consistent with spin–orbit coupling, with no atom moved.", "Coordinates of k are in the reciprocal axes of the conventional cell."], "caution": "The crystal's structure or ground state is in some doubt; see the notes after the results.", "values": {"r²SCAN_gap_without_the_coupling_eV": 0.48, "r²SCAN_gap_with_the_coupling_eV": 0.38, "valence_top_at": "near k = (0.09, 0.02, 0.29)", "conduction_bottom_at": "near k = (0.49, 0, 0.47)", "valence_spin_splitting_meV": 16, "conduction_spin_splitting_meV": 7}, "structure": {"cell": {"a": 3.643, "b": 7.457, "c": 5.806}, "sites": [["Hg", "2a", 0, 0.0284, 0], ["Ge", "2a", 0, 0.6318, 0.3525], ["Se", "2a", 0, 0.6027, 0.7949]], "relaxed_in": "r²SCAN+rVV10", "starting_structure": "a calculated one from the Alexandria database"}, "ground_state": {"method": "r²SCAN+rVV10", "program": "dft", "energy_above_hull_meV_per_atom": 83, "magnetic_order": "none"}, "notes_on_the_results": {"notes": ["Without the coupling, neither edge is a threefold level that lies clear of the other bands, so no split-off energy is given.", "Spins at the valence edge: the band's two branches lie 16 meV apart. The edge is a valley away from the k-points at which time reversal makes them meet, so it has no Rashba coefficient.", "Spins at the conduction edge: the band's two branches lie 7.2 meV apart. The edge lies 0.040 Å⁻¹ from the zone-boundary point k = (0.5, 0, 0.5), where time reversal makes them meet, and 1.9 meV lower than the band there. At that point the level is fourfold, or nearly, so no one Rashba coefficient describes it. In the directions that were tried, a step of 0.004 Å⁻¹ parts the two levels nearest the gap as an α of up to 0.15 eV Å would, which doesn't count.", "The remaining notes are on the crystal's structure and ground state.", "The crystal's relaxation moved far from the starting structure.", "Another structure of this formula, one from Alexandria in space group P2_1/m, lies 11 meV per atom below the crystal.", "In r²SCAN+rVV10, a gap as narrow as this crystal's is often half the real one, or less."]}, "run_times": {"this_property": ["r²SCAN single point, 2 runs (6 atoms): 6 s (60 k-points) and 15 s (240 k-points) on 4 vCPUs (AMD EPYC).", "r²SCAN single point with band energies, 5 runs (6 atoms, 144 k-points): from 10 s (bands at 28 k-points) to 30 s (bands at 164 k-points) on 4 vCPUs (AMD EPYC), summing to 71 s.", "r²SCAN+SOC single point with band energies (6 atoms, 96 k-points, with a search for the band edges): 75 s on 16 vCPUs (AMD EPYC).", "Together these used 26 vCPU-minutes."]}}